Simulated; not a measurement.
{"formula": "Ca2IrPd3As4", "space_group": "P-4m2", "property": "optical response and colour of a metal", "method": {"name": "r²SCAN", "program": "dft", "known_error": "In our tests on 21 metals, its reflectance near 633 nm missed the measured one by 4 percentage points in the median, but by 19 to 28 in copper, TiN and AuAl₂, and in an earlier test by 38 in VN."}, "notes": ["The spectrum is that of independent particles, without local fields or spin–orbit coupling. The free electrons' damping isn't calculated, but taken as 0.1 eV. The transitions between bands are smeared by 0.1 eV, and their lifetimes, which would smooth peaks and dips, are left out.", "A reflectance is a flat surface's at normal incidence, and the colour is that of its mirror reflection in daylight. They and ε are means over polarisations. The film is free-standing and has that mean ε, and the sunlight is AM1.5G. The sphere is far smaller than the wavelength, and a value for a range is a mean over photon energy. The dip is the lowest clear local minimum from 390 to 750 nm, and its place is only rough.", "The lowest plasmon is taken as the first energy at which ε₁ rises through zero with an ε₂ under 2, or under 5 if that zero is sharp. The strongest peak of energy loss can lie far higher. Over 8 eV ε₁ often grazes zero, so the plasmon can be many eV wide, and another zero could have counted. Its energy hasn't been tested against measurement."], "values": {"unscreened_plasma_energy_of_free_electrons_eV": 3.82, "least_unscreened_plasma_energy_over_polarisations_eV": 3.04, "polarisation_of_plasmon_and_onset": "across c", "lowest_plasmon_eV": 15.46, "interband_onset_eV": null, "reflectance_percent": {"450 nm": 32, "550 nm": 49, "633 nm": 62, "650 nm": 63}, "permittivity_at_633_nm": {"ε1": -7.5, "ε2": 12}, "dip_in_reflectance": {"wavelength_nm": 440, "reflectance_percent": 32}, "interband_ε2": {"0.5 eV": 71, "0.75 eV": 50, "1 eV": 36, "1.25 eV": 25, "1.5 eV": 20, "2 eV": 11, "3 eV": 8.6, "5 eV": 7.2}, "plasmonic_quality_−ε1/ε2_at_633_nm": 0.64, "colour_CIELAB": {"L*": 76, "a*": 6, "b*": 20, "C*": 20}, "sunlight_absorbed_by_an_opaque_piece_percent": 41, "daylight_through_a_10_nm_film_percent": 45, "width_of_hyperbolic_range_eV": 0.0, "absorption_of_a_small_sphere_in_water_um2_per_um3": {"400 to 700 nm": 26, "700 to 1350 nm": 5.5}, "mean_interband_ε2_from_800_to_2500_nm": 37}, "structure": {"cell": {"a": 4.289, "c": 10.221}, "sites": [["Ca", "2g", 0, 0.5, 0.2509], ["Ir", "1a", 0, 0, 0], ["Pd", "1b", 0.5, 0.5, 0], ["Pd", "2g", 0, 0.5, 0.6333], ["As", "1c", 0.5, 0.5, 0.5], ["As", "1d", 0, 0, 0.5], ["As", "2g", 0, 0.5, 0.8703]], "relaxed_in": "r²SCAN", "starting_structure": "a calculated one from the Alexandria database"}, "ground_state": {"method": "r²SCAN", "program": "dft", "energy_above_hull_meV_per_atom": 117, "magnetic_order": "none"}, "notes_on_the_results": {"notes": ["The free electrons' plasma energy is 3.82 eV (4.2 across c and 3.0 along c). The plasmon is given for light polarised across c, where the crystal conducts best. That polarisation's ε₁ first rises through zero at 2.53 eV, but with an ε₂ of 6.4 that is too damped to count as a plasmon. The lowest zero that is sharp, or has little loss, is the plasmon at 15.46 eV.", "Up to 8 eV, the mean ε₂ of the transitions between bands has a local peak of 8.8 at 3.1 eV. For light polarised across c, the ε₂ of the transitions between bands is already over 1 at 0.3 eV, the lowest energy that is looked at, so no onset is given. A clear window, in which it stays under 1 just above the plasmon, is looked for only where the plasmon lies under 5 eV.", "Between 0.5 and 5 eV, a small sphere of it in water absorbs with its most prominent peak at 2.30 eV, where its cross-section for each volume is 34 μm² per μm³ and ε is −2.2 + 6.3i for the polarisation that absorbs most. By 5 eV that cross-section has risen further, to 47. The sphere's plasmon needs ε₁ near −3.5 and a small ε₂.", "From 6.33 eV to 6.99 eV, ε₁ is negative for one polarisation and positive for another, and that is the widest of several such stretches. But to count as hyperbolic it has to be larger in size than ε₂ in both, and no such range is 0.05 eV wide. Within that stretch it comes nearest at 6.64 eV, where ε is 0.55 + 5.9i across c and −0.26 + 5.9i along c."]}, "run_times": {"this_property": ["r²SCAN single point with independent-particle optics (10 atoms, 294 k-points, 147-point k-mesh for the optics, 162 bands, k·p interpolation between the k-points): 1.8 min on 4 vCPUs (Intel Xeon)."]}}